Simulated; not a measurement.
{"formula": "Ag3Sc3AlSe8", "space_group": "R-3m", "property": "orbital make-up of the electronic states", "method": {"name": "r²SCAN, with Löwdin's projections of the states", "program": "our DFT code", "known_error": "In our tests on 61 crystals, our DFT code and VASP agreed within 0.05 eV on a centre and 1 point on a share nine times in ten, but another choice of orbitals often changes a share by 10 to 60% of itself, and typically moves a centre by 0.1 eV, or by 0.3 for an early metal's d and 0.7 for a metal's p."}, "notes": ["Our DFT code projects the states on free atoms' orbitals, made orthogonal by Löwdin's method, and our own script averages over energy, so counts and shares are approximate.", "A shell's centre is the mean energy of the middle 80% of its filled states, over all its element's atoms, and its marks are the means around their 10% and 90% points. Its count includes its share of the bonds, so a formally empty shell has one too.", "Energies are from the Fermi level, and states are counted down to −12 eV, or −17 for Sc 3d, Al 3p and Se 4p. A shell may have gaps between its marks, so its centre is a mean and needn't be a level. Weight in a distant band can pull a mark far out, and the centre too.", "Densities of states are of both spins, and are converged to about 5%, except beside narrow peaks and in dips. Those at the Fermi level are averaged over about 0.1 eV, so beside a steep edge they take in its tail.", "The rest of the states lies in shells that aren't named, such as most elements' outer s, or in no orbital, as between the atoms. Most metals' empty p shells aren't projected on, so their neighbours' counts and shares take in part of that weight.", "The d shell of Sc is wide enough to take in part of the neighbours' states, so its weight in the filled states and at the Fermi level can be too high.", "These states are calculated without spin–orbit coupling, which would split Se 4p."], "values": {"filled_shells": {"Ag 4d": {"electrons_per_atom": 9.8, "centre_eV": -3.22, "lower_mark_eV": -4.2, "upper_mark_eV": -1.5}, "Sc 3d": {"electrons_per_atom": 1.6, "centre_eV": null, "lower_mark_eV": null, "upper_mark_eV": -0.6}, "Al 3p": {"electrons_per_atom": 1.8, "centre_eV": null, "lower_mark_eV": null, "upper_mark_eV": -1.7}, "Se 4p": {"electrons_per_atom": 4.8, "centre_eV": -2.41, "lower_mark_eV": -4.5, "upper_mark_eV": -0.5}}, "states_at_the_fermi_level_per_eV_per_atom": 0.28, "mean_states_per_eV_per_atom_in_ranges_from_the_fermi_level": {"−1.5 to 0 eV": 0.8, "−0.3 to 0 eV": 0.52, "0 to 0.3 eV": 0.21, "0 to 1.5 eV": 0.045}, "shares_at_the_fermi_level_percent": {"Se 4p": 75, "Ag 4d": 15, "Sc 3d": 7, "the rest": 3}, "states_at_the_fermi_level_per_eV_per_atom_of_its_element": {"Ag 4d": 0.21, "Sc 3d": 0.096, "Al 3p": 0.006, "Se 4p": 0.4}}, "structure": {"cell": {"a": 7.752, "c": 19.571}, "sites": [["Ag", "9d", 0.5, 0, 0.5], ["Sc", "9e", 0.5, 0, 0], ["Al", "3a", 0, 0, 0], ["Se", "6c", 0, 0, 0.2578], ["Se", "18h", 0.1586, 0.8414, 0.0755]], "relaxed_in": "r²SCAN", "starting_structure": "a calculated one from the Alexandria database"}, "ground_state": {"method": "r²SCAN", "program": "our DFT code", "energy_above_hull_meV_per_atom": 86, "magnetic_order": "none"}, "notes_on_the_results": {"notes": ["Part of Sc 3d lies far down, among the s bands, which pull its lower mark down to −8.5 eV, and can pull its centre too, which comes out at −2.44 eV, so neither is given as a value.", "Part of Al 3p lies far down, among the s bands, which pull its lower mark down to −12.6 eV, and can pull its centre too, which comes out at −6.38 eV, so neither is given as a value.", "Within 1.5 eV of the Fermi level the density of states, per eV and atom and averaged over about 0.1 eV, is highest (0.98) at −0.95 eV. Unaveraged, it is under 0.002, as in a gap or a very light band, from about +0.33 to +1.43 eV.", "The remaining notes are on the crystal's structure and ground state.", "The ground state's Fermi level lies about 0.3 eV below a gap of about 1.1 eV, with 1 hole between them for every 15 atoms."]}, "run_times": {"this_property": ["Our DFT code, r²SCAN single point with density of states (15 atoms, 6×6×6 k-mesh, 11×11×11 k-mesh for the density of states): 78 s on 16 vCPUs (Intel Xeon)."]}}